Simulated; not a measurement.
{"formula": "WMo2Se2S4", "space_group": "P3m1", "property": "infrared spectrum", "method": {"name": "r²SCAN+rVV10, from the harmonic vibrations at Γ and the Born charges, with the response to a field in r²SCAN", "program": "dft", "known_error": "In our tests of r²SCAN on 200 measured infrared and Raman lines of 41 crystals, half of the frequencies were within 1.6% and nine in ten within 7%, soft ones worst, but no intensity was compared with a measurement."}, "notes": ["By symmetry, the optical modes are 8A1 + 8E, seen in both Raman and infrared spectra.", "Only a few kinds of bond are examined in naming a mode's motion, so it may also stretch others.", "The lines are at their harmonic, transverse frequencies. Stability away from Γ wasn't calculated. Intensities are areas, averaged over directions and for a mole of the formula as it's written. A relative one has the largest as 100. Brackets give the direction of the field that is absorbed. Only the main shares of the kinetic energy are given.", "The values leave out spin–orbit coupling."], "caution": "Some of these results are doubtful; see the notes after them.", "values": {"infrared_active_lines": 16, "strongest_line_cm-1": 294, "its_intensity_km_per_mol": 97.7, "total_intensity_km_per_mol": 148, "highest_polar_longitudinal_frequency_cm-1": 466, "lines": [{"frequency_cm-1": 5, "symmetry": "E (⊥ c)", "relative_intensity": 0, "raman_active": true, "kinetic_energy": "W 35%, S 33%, Mo 31%"}, {"frequency_cm-1": 23, "symmetry": "E (⊥ c)", "relative_intensity": 0, "raman_active": true, "kinetic_energy": "Mo 38%, Se 38%"}, {"frequency_cm-1": 35, "symmetry": "A1 (∥ c)", "relative_intensity": 0, "raman_active": true, "kinetic_energy": "W 47%, S 20%, Mo 17%"}, {"frequency_cm-1": 41, "symmetry": "A1 (∥ c)", "relative_intensity": 0, "raman_active": true, "kinetic_energy": "Mo 52%, S 25%, Se 22%"}, {"frequency_cm-1": 172, "symmetry": "E (⊥ c)", "relative_intensity": 0, "raman_active": true, "kinetic_energy": "Se 100%"}, {"frequency_cm-1": 248, "symmetry": "A1 (∥ c)", "relative_intensity": 0, "raman_active": true, "kinetic_energy": "Se 100%"}, {"frequency_cm-1": 281, "symmetry": "E (⊥ c)", "relative_intensity": 0, "raman_active": true, "kinetic_energy": "S 100%", "motion": "stretches Mo–S"}, {"frequency_cm-1": 292, "symmetry": "E (⊥ c)", "relative_intensity": 0, "raman_active": true, "kinetic_energy": "S 100%", "motion": "stretches W–S"}, {"frequency_cm-1": 294, "symmetry": "E (⊥ c)", "relative_intensity": 100, "raman_active": true, "kinetic_energy": "Mo 62%, Se 38%"}, {"frequency_cm-1": 349, "symmetry": "E (⊥ c)", "relative_intensity": 5, "raman_active": true, "kinetic_energy": "S 74%, W 26%", "motion": "stretches W–S"}, {"frequency_cm-1": 362, "symmetry": "A1 (∥ c)", "relative_intensity": 4, "raman_active": true, "kinetic_energy": "Mo 62%, Se 38%"}, {"frequency_cm-1": 377, "symmetry": "E (⊥ c)", "relative_intensity": 35, "raman_active": true, "kinetic_energy": "S 60%, Mo 40%", "motion": "stretches Mo–S"}, {"frequency_cm-1": 410, "symmetry": "A1 (∥ c)", "relative_intensity": 0, "raman_active": true, "kinetic_energy": "S 100%", "motion": "stretches Mo–S"}, {"frequency_cm-1": 421, "symmetry": "A1 (∥ c)", "relative_intensity": 0, "raman_active": true, "kinetic_energy": "S 100%", "motion": "stretches W–S"}, {"frequency_cm-1": 433, "symmetry": "A1 (∥ c)", "relative_intensity": 2, "raman_active": true, "kinetic_energy": "S 75%, W 25%", "motion": "stretches W–S"}, {"frequency_cm-1": 466, "symmetry": "A1 (∥ c)", "relative_intensity": 5, "raman_active": true, "kinetic_energy": "S 60%, Mo 40%", "motion": "stretches Mo–S"}]}, "structure": {"cell": {"a": 3.212, "c": 19.619}, "sites": [["W", "1a", 0, 0, 0], ["Mo", "1a", 0, 0, 0.3461], ["Mo", "1b", "1/3", "2/3", 0.6725], ["Se", "1a", 0, 0, 0.5864], ["Se", "1a", 0, 0, 0.7587], ["S", "1b", "1/3", "2/3", 0.0789], ["S", "1b", "1/3", "2/3", 0.2674], ["S", "1b", "1/3", "2/3", 0.4248], ["S", "1b", "1/3", "2/3", 0.921]], "relaxed_in": "r²SCAN+rVV10", "starting_structure": "a calculated one from the Alexandria database"}, "ground_state": {"method": "r²SCAN+rVV10", "program": "dft", "energy_above_hull_meV_per_atom": 20, "magnetic_order": "none"}, "notes_on_the_results": {"notes": ["The Born charges, as means over directions and each element's atoms, are −0.34 for W, −1.01 for Mo, 0.65 for Se and 0.26 for S. A line's dipole needn't follow from the mean Born charges, since their principal values run from −1.73 to −0.43 for Mo and from 0.23 to 0.86 for Se.", "The lowest vibration at Γ, at 5 cm⁻¹, is too near zero to tell whether the crystal would distort.", "In this method a strain lowers the structure's energy, so it is mechanically unstable, and these values are for it undistorted.", "The remaining notes are on the crystal's structure and ground state.", "At its size, the gap in r²SCAN+rVV10 is typically 20 to 40% too narrow, by our tests, and can be under half the real one."]}, "run_times": {"this_property": ["r²SCAN+rVV10 finite-difference Γ-point phonons with their ground state (9 atoms, 200 k-points): 2.8 min on 16 vCPUs (Intel Xeon).", "r²SCAN DFPT permittivity and Born charges with their ground state (9 atoms, 200 k-points, further k-points of its own for the field's response): 27 s on 16 vCPUs (AMD EPYC).", "Together these used 52 vCPU-minutes."]}}